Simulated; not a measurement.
{"formula": "LaMnCoC2", "space_group": "I-4m2", "property": "electric field gradients and quadrupole couplings", "method": {"name": "r²SCAN", "program": "dft", "known_error": "In our tests on 74 crystals, none a known magnet or with a U, 83 quadrupole couplings lay typically 10% from the measured ones, but small ones can be far off, and in four salts with nearly degenerate d orbitals Fe's Mössbauer splittings were mostly 1.6 to 3 times too large."}, "notes": ["The gradients are for atoms at rest. Vzz is the tensor's principal value of largest size. A coupling is the size of eQVzz/h, for the isotope's tabulated quadrupole moment Q (Stone, IAEA, INDC(NDS)-0833, 2021).", "The gradients are those of the magnetic state, whose order, uneven filling of the orbitals or slight distortion can give a site a gradient or an asymmetry that the structure's symmetry forbids. Where it makes a site's atoms differ, the largest is given. An NQR line leaves out the hyperfine field of that order, which would split it.", "The remaining notes are on the crystal's structure and ground state.", "r²SCAN puts the magnetic metals Cr, Fe and Co too low in energy beside many of their compounds, so one that has been made can seem unstable, most of all where that element is among its competing phases.", "r²SCAN can give a metal moments that are too large, or that the real one lacks, and can choose the wrong order."], "caution": "Some of these results are doubtful; see the notes after them.", "structure": {"cell": {"a": 3.419, "c": 10.74}, "sites": [["La", "2a", 0, 0, 0], ["Mn", "2c", 0, 0.5, 0.25], ["Co", "2d", 0, 0.5, 0.75], ["C", "4e", 0, 0, 0.3406]], "relaxed_in": "r²SCAN", "starting_structure": "a guess, made by putting other elements into a known structure and scaling its cell"}, "values": {"sites": {"La": {"Vzz_1e21_V_per_m2": -17.4, "asymmetry": 0.0, "isotope": "139La", "quadrupole_coupling_size_MHz": 86.9, "highest_NQR_line_MHz": 18.6}, "Mn": {"Vzz_1e21_V_per_m2": 5.05, "asymmetry": 0.0, "isotope": "55Mn", "quadrupole_coupling_size_MHz": 40.3, "highest_NQR_line_MHz": 12.1}, "Co": {"Vzz_1e21_V_per_m2": 1.58, "asymmetry": 0.0, "Vzz_axis": "along c", "isotope": "59Co", "quadrupole_coupling_size_MHz": 16.1, "highest_NQR_line_MHz": 3.44}, "C": {"Vzz_1e21_V_per_m2": -0.86, "asymmetry": 0.15}}}, "ground_state": {"method": "r²SCAN", "program": "dft", "energy_above_hull_meV_per_atom": 127, "magnetic_order": "antiferromagnetic"}, "notes_on_the_results": {"notes": ["By Löwdin's projections, Co's d orbitals hold 7.78 electrons, and dxy + dx²−y² − (dxz + dyz)/2 − dz² is −0.19, with z along the axis of Vzz. These counts move charge from anions to cations, so they compare only between sites with like neighbours, and to about 0.03 electron. A positive imbalance makes Vzz more positive, but uneven p orbitals, which aren't counted, often outweigh it.", "At La, Mn and C, a coarser mesh of k-points may change the gradient by up to a quarter, or by 0.04 × 10²¹ V/m² where it is small.", "The remaining notes are on the crystal's structure and ground state.", "The crystal's relaxation moved far from the starting structure."]}, "run_times": {"this_property": ["r²SCAN single point with electric field gradients, 2 runs (10 atoms, spin-polarised): 96 s (1,452 k-points) and 2.2 min (3,240 k-points) on 16 vCPUs (AMD EPYC).", "r²SCAN single point (10 atoms, 800 k-points, spin-polarised): 58 s on 16 vCPUs (AMD EPYC).", "Together these used 77 vCPU-minutes."]}}